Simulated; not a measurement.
{"formula": "C24H14F12N4O8Rh2", "space_group": "P-1", "property": "orbital make-up of the electronic states", "method": {"name": "r²SCAN+rVV10, with Löwdin's projections of the states", "program": "our DFT code", "known_error": "In our tests on 61 crystals, our DFT code and VASP agreed within 0.05 eV on a centre and 1 point on a share nine times in ten, but another choice of orbitals often changes a share by 10 to 60% of itself, and typically moves a centre by 0.1 eV, or by 0.3 for an early metal's d and 0.7 for a metal's p."}, "notes": ["Our DFT code projects the states on free atoms' orbitals, made orthogonal by Löwdin's method, and our own script averages over energy, so counts and shares are approximate.", "A shell's centre is the mean energy of the middle 80% of its filled states, over all its element's atoms, and its marks are the means around their 10% and 90% points. Its count includes its share of the bonds, so a formally empty shell has one too.", "Energies are from the valence-band top, and states are counted down to −12 eV. A shell may have gaps between its marks, so its centre is a mean and needn't be a level. Weight in a distant band can pull a mark far out, and the centre too.", "The shares of the highest filled and the lowest empty state are means over any states that are degenerate with them. Those within 0.3 eV can differ, since a flatter band nearby can outweigh that state.", "The rest of the states lies in shells that aren't named, such as most elements' outer s, or in no orbital, as between the atoms. Most metals' empty p shells aren't projected on, so their neighbours' counts and shares take in part of that weight."], "caution": "Some of these results are doubtful; see the notes after them.", "values": {"filled_shells": {"Rh 4d": {"electrons_per_atom": 7.6, "centre_eV": -1.88, "lower_mark_eV": -6.5, "upper_mark_eV": -0.1}, "C 2p": {"electrons_per_atom": 2.3, "centre_eV": -5.56, "lower_mark_eV": -10.0, "upper_mark_eV": -1.6}, "O 2p": {"electrons_per_atom": 4.6, "centre_eV": -5.32, "lower_mark_eV": -8.8, "upper_mark_eV": -2.7}, "N 2p": {"electrons_per_atom": 3.4, "centre_eV": -4.23, "lower_mark_eV": -7.6, "upper_mark_eV": -1.5}, "H 1s": {"electrons_per_atom": 0.7, "centre_eV": -5.25, "lower_mark_eV": -9.1, "upper_mark_eV": -2.8}, "F 2p": {"electrons_per_atom": 5.2, "centre_eV": -6.78, "lower_mark_eV": -10.4, "upper_mark_eV": -4.9}}, "shares_within_0.3_eV_of_the_valence_band_top_percent": {"Rh 4d": 76, "O 2p": 14, "C 2p": 5, "N 2p": 3, "the rest": 1}, "shares_within_0.3_eV_of_the_conduction_band_bottom_percent": {"N 2p": 44, "C 2p": 43, "Rh 4d": 9, "H 1s": 2, "O 2p": 1, "the rest": 1}, "shares_of_the_highest_filled_state_percent": {"Rh 4d": 82, "O 2p": 7, "N 2p": 5, "C 2p": 4, "the rest": 2}, "shares_of_the_lowest_empty_state_percent": {"C 2p": 48, "N 2p": 46, "Rh 4d": 2, "H 1s": 2, "the rest": 1}}, "structure": {"cell": {"a": 8.46, "b": 9.217, "c": 11.71, "alpha": 66.77, "beta": 87.77, "gamma": 62.06}, "sites": [["Rh", "2i", 0.0128, 0.0126, 0.0978], ["C", "2i", 0.0414, 0.6808, 0.1241], ["C", "2i", 0.0731, 0.4876, 0.2026], ["C", "2i", 0.1057, 0.0465, 0.3507], ["C", "2i", 0.2077, 0.1926, 0.6136], ["C", "2i", 0.3244, 0.0341, 0.469], ["C", "2i", 0.3195, 0.5741, 0.4481], ["C", "2i", 0.3471, 0.8587, 0.0138], ["C", "2i", 0.3622, 0.5629, 0.566], ["C", "2i", 0.3593, 0.0931, 0.5588], ["C", "2i", 0.4572, 0.5115, 0.3822], ["C", "2i", 0.4437, 0.2388, 0.9744], ["C", "2i", 0.4692, 0.941, 0.4135], ["O", "2i", 0.021, 0.735, 0.0067], ["O", "2i", 0.0447, 0.7601, 0.1892], ["O", "2i", 0.2627, 0.8779, 0.9185], ["O", "2i", 0.2872, 0.9008, 0.1023], ["N", "2i", 0.0427, 0.0361, 0.2691], ["N", "2i", 0.1545, 0.0748, 0.4398], ["H", "2i", 0.1381, 0.1159, 0.6572], ["H", "2i", 0.1793, 0.6329, 0.4068], ["H", "2i", 0.1064, 0.3222, 0.5395], ["H", "2i", 0.2574, 0.2189, 0.6834], ["H", "2i", 0.2547, 0.6126, 0.617], ["H", "2i", 0.4238, 0.5204, 0.2905], ["H", "2i", 0.4388, 0.8958, 0.3487], ["F", "2i", 0.0143, 0.5179, 0.6992], ["F", "2i", -0.0185, 0.5721, 0.8648], ["F", "2i", 0.2521, 0.3741, 0.249], ["F", "2i", 0.3658, 0.1998, 0.901], ["F", "2i", 0.3788, 0.4187, 0.9205], ["F", "2i", 0.3937, 0.1932, 0.0864]], "relaxed_in": "r²SCAN+rVV10", "starting_structure": "a measured one from the Crystallography Open Database"}, "ground_state": {"method": "r²SCAN+rVV10", "program": "our DFT code", "energy_above_hull_meV_per_atom": 278, "magnetic_order": "none"}, "notes_on_the_results": {"notes": ["What a shell has below the lowest energy that is counted, as in the 2s bands of N, O and F, is left out, so its count can be short. That limit may run through a band here, so the marks and centres of C 2p and F 2p may depend on it.", "The remaining notes are on the crystal's structure and ground state.", "In our tests on compounds of Rh, Ir, Pd, Pt or Au with oxygen or a halogen, so narrow a gap in r²SCAN+rVV10 was typically 45 to 65% narrower than HSE06's, which may itself be too wide."]}, "run_times": {"this_property": ["Our DFT code, r²SCAN+rVV10 single point with density of states (64 atoms, 60 k-points, 336-point k-mesh for the density of states): 5.7 min on 16 vCPUs (AMD EPYC)."]}}